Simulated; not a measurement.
{"fragment": "Mo(NH2)I3", "formula": "MoH2NI3", "face": "β-Mo₂N(001)", "about": "Part of a network of reactions for the thermal atomic layer deposition of Mo2N on itself. The slab was cut from the crystal at rev-vdW-DF2's lattice (a = 4.244, c = 7.987 Å), and is 10.3 Å thick, with its lowest 67% of atoms held and Mo and N outermost. In rev-vdW-DF2 it had the lowest surface energy of 12 endings with the film's own formula, of 8 low-index faces that aren't polar, each in its smallest cell. In rev-vdW-DF2's tests of this slab with Cl, CO and an adatom, a finer k-mesh than the energies' moved an energy of adsorption by up to 0.03 eV (1.3%), a wider cell (where the site was the same) by 0.01 eV (0.4%), and more held layers by 0.01 eV (0.6%), where the percentages are of those energies' mean size. In rev-vdW-DF2 3.5% of the bulk crystal's phonon modes are imaginary, down to 125i cm⁻¹, so it may distort, though this slab didn't. By that functional's static energies this ending would take up more N wherever the film is stable, so a lone fragment here binds to a face that would probably be partly covered. Vibrations are taken on a rigid slab, so by the reduced mass the stretch of a bond to one of its N, other than H's, can be a quarter or more too low. The film is taken to be this form of the crystal, though it may grow in another, or be amorphous.", "method": "Plane-wave PAW DFT. rev-vdW-DF2 made the structures and vibrations, from starts that learned potentials proposed, and r²SCAN+rVV10, optB88-vdW and RPBE are single points on those structures. optB88-vdW is close kin to rev-vdW-DF2, so their agreement shows little, and RPBE has no dispersion, so it binds large fragments too weakly. A star marks what is adsorbed. Each fragment is alone in its cell on a clean face, where a film that grows is crowded and rough. Energies are electronic, with no zero-point energy unless they say so. The slab is Mo72N36, with its lowest 72 atoms held, in a cell of 1.08 nm² by 25 Å, with a dipole correction. Its k-mesh is 2×2 shifted for structures and 3×3 shifted for energies, which are extrapolated from a Gaussian smearing of 0.2 eV. Each energy had a search for lower electronic states. rev-vdW-DF2's also tested for a magnet, and the other methods have spin only where it found one. Free molecules and solids were relaxed in rev-vdW-DF2 too, in cells and meshes of their own, and each method has one cutoff for them and the slab. Atoms count as bonded within 1.22 times the sum of their covalent radii plus 0.1 Å, and hollows of different stacking aren't told apart. Wavenumbers are with the slab held still, so by the reduced mass the stretch of a bond to one of its atoms is too low, by up to about half where that atom is much the lighter.", "search": "The learned potential PET-MAD relaxed 112 starts, which were made by docking it at random sites. It then tried 96 changes to the lowest. Another learned potential relaxed 144 more starts. DFT relaxed 3 of the proposed structures.", "known_errors": ["Against 9 binding energies of H, O and small molecules on Ru, Rh and Ir, derived from measurements, the mean absolute error was 0.33 eV (29% of the mean size) in rev-vdW-DF2, 0.49 (43%) in r²SCAN+rVV10, 0.33 (29%) in optB88-vdW and 0.29 (25%) in RPBE. In rev-vdW-DF2, all of them were too strong. RPBE's error is mostly that of NH₃ and two alkanes, which it binds too weakly or not at all. In rev-vdW-DF2, 7 differences between them of over 0.2 eV (0.61 on average) were 25% off, and 100% had the right sign. So rev-vdW-DF2 missed our pass mark (0.2 eV and 25%, with differences under 50% off and 85% right in sign). Trends between faces are barely tested. No measured case had a halogen, a precursor or a large ligand, or was on Mo or a compound.", "In all 26 whole reactions that were checked against tabulated enthalpies (of metal halides, carbonyls and RuO₄), all four methods put the way from the gaseous precursor to the film too far uphill, by a mean 1.6 to 1.9 eV a molecule (47% to 57% of the mean size). Their spread doesn't show this error, and how it's shared among the steps is unknown.", "A random 75 early fragments were searched again, about three times as hard and from another seed. In rev-vdW-DF2 that found a state over 0.1 eV lower (3% of a mean formation energy) in 6 of them, by at most 0.8 eV. The larger ones among them had had about 50 to 65 starts on PET-MAD, where later ones have 112."], "first_starts_that_became_something_else_on_PET-MAD": {"Mo(NH2)I2* + I*": 24, "Mo(NH2)I* + 2 I*": 10, "Mo(NH2)* + 3 I*": 4}, "formation_energy_eV": {"reaction": "Mo(solid) + 3 HI(g) + NH3(g) → Mo(NH2)I3* + 2 H2(g)", "rev-vdW-DF2": -6.76, "r²SCAN+rVV10": -7.39, "optB88-vdW": -6.99, "RPBE": -4.24, "range": "3.15 eV, 50% of their mean size (0.63 eV without RPBE)", "signs": "agree"}, "in_rev-vdW-DF2": {"bonded": "Mo to 3 Mo and 1 N; I to 1 Mo; I to 2 Mo (×2); N to 1 Mo", "bonds_to_the_slab_Å": {"Mo1–N(s)": [2.13], "Mo1–Mo(s)": [2.26, 2.98, 3.06], "I2–Mo(s)": [2.94], "I3–Mo(s)": [2.89, 3.01], "I4–Mo(s)": [2.85, 3.03], "N5–Mo(s)": [2.15]}, "own_bonds_Å": {"Mo1–I2": 2.89, "Mo1–I3": 2.89, "Mo1–I4": 3.08, "Mo1–N5": 2.17, "N5–H6": 1.03, "N5–H7": 1.02}, "bader_charge_e": -0.89, "bader_charges_e": {"Mo1": 0.84, "I2": -0.45, "I3": -0.4, "I4": -0.41, "N5": -1.18, "H6": 0.35, "H7": 0.36}, "work_function_eV": {"clean": 4.15, "with_it": 4.13}, "d_band_centre_of_the_bonded_atoms_when_clean_eV": -0.31, "largest_move_of_a_slab_atom_Å": 0.24, "wavenumbers_cm-1": "38 45 50 63 78 81 87 98 113 156 168 216 229 407 474 615 726 769 1491 3334 3416", "poses_and_their_eV_above_it_on_the_structures_mesh": [["Mo to 3 Mo and 1 N; I to 1 Mo; I to 2 Mo (×2); N to 1 Mo", 0.0], ["Mo to 4 Mo; I to 1 Mo (×3); N to 1 Mo", 0.11]], "structure_Å": "Mo1 0.00 0.00 1.57; I2 -0.34 2.70 2.52; I3 -2.75 -0.66 2.14; I4 0.78 -2.91 2.20; N5 2.07 0.52 1.91; H6 2.60 -0.27 2.30; H7 2.24 1.34 2.50; Mo(s) -0.76 0.80 -0.41; N(s) 0.95 -0.87 -0.13; Mo(s) -0.66 -2.31 -0.19; Mo(s) 2.37 0.80 -0.20; Mo(s) -0.60 3.70 -0.23; Mo(s) -3.63 -2.21 -0.28; Mo(s) -3.71 0.65 -0.25; Mo(s) 2.34 -2.37 -0.34"}, "doubts": ["Some of these results are doubtful; see the notes after them."], "notes_on_the_results": {"doubts": ["It had the program's warning on its electronic state: density in vacuum.", "In DFT 1 of its 3 starts didn't stay whole, and the lowest of those became Mo(NH2)I* + 2 I*, so this minimum may be a high and short-lived one, whose energy is no guide to how strongly the face binds it."]}, "run_times": ["a search for a fragment's poses with the learned potential PET-MAD (115 atoms): 821 s on 16 vCPUs (AMD EPYC).", "relaxations with a learned potential, and not DFT (115 atoms): 19 s on one shared H100.", "rev-vdW-DF2 relaxation of a slab, 4 runs (108 to 115 atoms): 56 to 2,874 s each on 16 vCPUs (AMD EPYC, Intel Xeon).", "rev-vdW-DF2 single point on a slab, with a search for lower electronic states, 3 runs (108 to 115 atoms): 35 to 556 s each on 16 vCPUs (AMD EPYC, Intel Xeon).", "r²SCAN+rVV10 single point on a slab, with a search for lower electronic states, 2 runs (108 to 115 atoms): 332 to 342 s each on 16 vCPUs (AMD EPYC, Intel Xeon).", "optB88-vdW single point on a slab, with a search for lower electronic states, 2 runs (108 to 115 atoms): 199 to 247 s each on 16 vCPUs (Intel Xeon).", "RPBE single point on a slab, with a search for lower electronic states, 2 runs (108 to 115 atoms): 65 to 180 s each on 16 vCPUs (AMD EPYC, Intel Xeon).", "rev-vdW-DF2 force constants of an adsorbate by finite differences in the DFT code, 2 runs (115 atoms): 724 to 805 s each on 16 vCPUs (AMD EPYC, Intel Xeon)."]}